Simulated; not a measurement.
{"formula": "K2AgPu3O12", "space_group": "C2/m", "property": "refractive index and optical absorption", "method": {"name": "r²SCAN by independent particles, moved to HSE06's gap, without excitons, local fields, phonons or spin–orbit coupling", "program": "dft", "known_error": "We have no test on magnets, and in our tests on 54 other crystals with direct gaps over 1.2 eV, it missed the refractive index measured below the gap by 3% on average."}, "notes": ["Spin–orbit coupling, which is left out, splits a partly filled f shell, and may change the gap and this spectrum markedly.", "The onsets share the error of HSE06's gap. We have no test on such magnets, and in our tests on four magnetic dioxides of actinides HSE06 missed the measured gap by 0.3 eV on average.", "The remaining notes are on the crystal's structure and ground state.", "A partly filled 5f shell has several states in r²SCAN, and a calculation can end in one that is up to 0.1 eV per atom above the lowest, with another gap and another ranking of the magnetic orders. An order of the 5f electrons can distort a crystal far more here than it really does: in our tests it strained a cubic one by 3.5%.", "r²SCAN puts the filled 5f levels of plutonium too high and the empty ones too low, so the real gap may be much wider than r²SCAN's, as it was by 1.5 to 2 eV in our tests of three dioxides.", "With spin–orbit coupling a gap in r²SCAN is usually too narrow, so it needn't be nearer the real one than the gap without.", "r²SCAN can choose the wrong magnetic order, or give one to a crystal that really has none."], "caution": "Some of these results are doubtful; see the notes after them.", "structure": {"cell": {"a": 11.68, "b": 7.839, "c": 7.307, "beta": 119.08}, "sites": [["K", "4i", 0.4091, 0, 0.6891], ["Ag", "2a", 0, 0, 0], ["Pu", "2c", 0, 0, 0.5], ["Pu", "4e", 0.25, 0.25, 0], ["O", "4i", 0.1525, 0, 0.5036], ["O", "4i", 0.322, 0, 0.0202], ["O", "8j", 0.0696, 0.1925, 0.7358], ["O", "8j", 0.1784, 0.1964, 0.1638]], "relaxed_in": "r²SCAN", "starting_structure": "a calculated one from the Alexandria database"}, "values": {"refractive_index_at_long_wavelengths": 2.29, "electronic_permittivity": 5.25, "refractive_index_at_589_nm": 2.61, "refractive_index_at_589_nm_by_polarisation": {"at 25° from a": 2.37, "along b": 2.65, "at 54° from c": 2.79}, "birefringence_at_long_wavelengths": 0.141, "birefringence_at_589_nm": 0.42, "abbe_number": null, "onset_of_direct_absorption_at_1_per_μm_eV": 2.12, "onset_above_band_gap_eV": 0.09, "onset_of_direct_absorption_at_10_per_μm_eV": 2.76, "direct_absorption_at_589_nm_per_μm": 0.88, "efficiency_of_an_ideal_solar_cell_0.5_μm_thick_by_direct_absorption_percent": 19.2}, "ground_state": {"method": "r²SCAN", "program": "dft", "energy_above_hull_meV_per_atom": 62, "magnetic_order": "antiferromagnetic"}, "notes_on_the_results": {"notes": ["Every transition is moved up by 1.18 eV, which makes the least direct gap 2.03 eV, as in HSE06. That is also its band gap.", "The transition across r²SCAN's least direct gap is weak: its Kane energy 2|p|²/m is 0.03 eV, as a mean over polarisations. No transition at that point up to 3.0 eV higher has a mean Kane energy of 1 eV.", "Some polarisation reaches 1 per μm at 2.04 eV, and at 2.43 eV all of them do, a spread of 0.38 eV. The first polarisation lies at 55° from c and the last at 19° from a, 83° apart.", "Up to 9 eV, the mean ε₂, smoothed by 0.1 eV, has peaks of 5.4 at 3.4 eV and 3.5 at 6.3 eV.", "Light of 589 nm lies above the direct gap, so the index there is the real part of a complex one, which we haven't tested and which can change fast with the wavelength. The mean index rises by 0.2619 from 656 to 486 nm, for an Abbe number of 6.2, which doesn't count, since the crystal absorbs at or near those wavelengths.", "Sunlight (AM1.5G) offers 13.9 mA/cm² above the band gap of 2.03 eV, of which a film 500 nm thick on a mirror, with no reflection at its front, absorbs 12.1. With only the radiative loss of a perfect absorber with that gap, a film's efficiency would be 19.2%. That is as uncertain as the absorption near the edge.", "The shift exceeds the gap that it corrects, so the strength of the absorption near the edge is uncertain. Where that absorption is strong, the index is uncertain too, even at long wavelengths. In a magnet one shift for all transitions is crude, and those within an ion's own shell, which colour many such crystals, are missing. With Pu, spin–orbit coupling could lower the edge by anything from almost nothing to about 1.2 eV, and no value from this spectrum is corrected for that. If p, d or f levels of Pu form a band edge, spin–orbit coupling mixes them, which can brighten a weak or forbidden transition, though not one that parity forbids, and can shrink the spread between polarisations. r²SCAN misplaces the f levels of Pu, so the transitions from or to them are unreliable.", "The remaining notes are on the crystal's structure and ground state.", "The crystal's relaxation began in space group R-3m with 18 atoms in the primitive cell, and didn't keep that symmetry.", "The ground state's moments on plutonium are the spins alone, without the orbital moments that spin–orbit coupling brings. The real moments on plutonium, and their order, may be quite different, or they may vanish.", "Against the structure on which the magnetic orders were first compared, the lowest one's relaxation strains the crystal by up to 3.4% and shifts atoms by up to 0.80 Å.", "The ground state's band edges weren't searched for again with spin–orbit coupling, so its gap with that may be too wide."]}, "run_times": {"this_property": ["HSE06 single point with band energies, 2 runs (36 atoms, 15 k-points, bands at 5 k-points, spin-polarised): 10 to 21 min each on 32 vCPUs.", "PBEsol+U single point, 2 runs (36 atoms, 4 k-points, spin-polarised): 20 s each on 4 vCPUs (AMD EPYC).", "PBEsol+U search for the lowest filling of the orbitals (36 atoms, 4 k-points, spin-polarised, light settings): 2.2 min on 4 vCPUs (AMD EPYC).", "r²SCAN single point with independent-particle optics, 2 runs (36 atoms, 75 k-points, spin-polarised): 58 s (1 k-point for the optics, 120 empty bands) and 59 min (191 empty bands, k·p interpolation between the k-points) on 16 vCPUs.", "Together these used 33 vCPU-hours."]}}